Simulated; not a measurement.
{"formula": "K3CuZn2F9", "space_group": "C2/m", "property": "relaxed structure and formation energy", "method": {"name": "r²SCAN+U (U = 3 eV on Cu)", "program": "dft", "known_error": "On oxides, oxysalts and halides of mono- and divalent Cu in our tests, each left out of the fit of its elements' energies, it missed measured formation enthalpies by 0.02 eV per atom on average. Its competing phases and elements may have used any of our builds. Put on one zero, their energies agreed within 0.13 meV per atom in nine of ten, but about one magnetic run in fifty ended in another state."}, "notes": ["A learned potential took the relaxation's first steps, and DFT finished it. No distortion of lower symmetry was looked for, except any that an order of spins or orbitals brings, so the crystal may be unstable against one.", "The hull is built from a list of measured and predicted phases of these elements, in the same method. Most of those were relaxed by a learned potential and then loosely by DFT, which in a few left the potential's cell as it was.", "The energies of the metals with a U, and of O₂, F₂ and Cl₂, each have a shift that is fitted to measured formation enthalpies.", "A label such as K1 counts that element's sites, in the structure's order.", "The formation energy is relative to bcc K, Cu's fitted energy, hcp Zn and F₂'s fitted energy.", "Our list of phases has no other structure of this formula, so none was compared.", "Its gap is called direct or indirect in the zone of the magnetic cell, which is twice as large as the crystal's primitive cell and folds its bands.", "In our tests on five chlorides and bromides, the gap in r²SCAN with a U was up to 1.5 eV too narrow. We have tested no fluoride, whose gap may be several eV too narrow.", "r²SCAN+U can choose the wrong magnetic order, or give one to a crystal that really has none.", "With a U, an order of the d orbitals can distort a crystal far more than it really does."], "caution": "Some of these results are doubtful; see the notes after them.", "values": {"formation_energy_eV_per_atom": -2.697, "energy_above_hull_meV_per_atom": 7, "band_gap_eV": 2.36, "gap_is_direct": true, "least_direct_gap_eV": 2.36, "density_g_per_cm3": 4.04, "volume_Å3_per_atom": 13.21, "magnetic_order": "antiferromagnetic", "kind_of_order_is_decided_in_this_method": true, "net_moment_μB_per_formula_unit": 0.0, "dimensions_of_bonding": 3, "is_polar": false, "nearest_neighbours_Å": {"Cu–F": 1.9, "Zn–F": 2.0, "K–F": 2.8}, "neighbours": {"K1 and K2": "12 F at 2.80 to 2.98 Å [KF₁₂ cuboctahedron]", "Cu": "6 F (2 at 1.90 and 4 at 2.08 Å) [CuF₆ octahedron]", "Zn": "6 F at 2.00 to 2.07 Å [ZnF₆ octahedron]", "F1 and F2": "2 Zn at 2.01 to 2.03 Å (180° apart) and 4 K at 2.85 to 2.88 Å", "F3 and F4": "1 Cu at 1.90 to 2.08 Å, 1 Zn at 2.00 to 2.07 Å (Cu–F–Zn 175 to 177°) and 4 K at 2.80 to 2.98 Å"}, "shortest_distances_of_other_pairs_Å": {"K–Zn": 3.49, "K–Cu": 3.49, "K–K": 3.94, "Cu–Zn": 3.97}, "lowest_mixture_of_other_formulas": [{"formula": "KZnF3", "space_group": "Pm-3m", "share_of_atoms": 0.667, "formation_energy_eV_per_atom": -2.848, "structure_is_from": "the Materials Project"}, {"formula": "KCuF3", "space_group": "I4/mcm", "share_of_atoms": 0.333, "formation_energy_eV_per_atom": -2.417, "structure_is_from": "the Materials Project"}], "energy_above_that_mixture_meV_per_atom": 7}, "structure": {"cell": {"a": 9.839, "b": 5.754, "c": 7.002, "beta": 91.27}, "sites": [["K", "2a", 0, 0, 0], ["K", "4i", 0.3361, 0, 0.3338], ["Cu", "2c", 0, 0, 0.5], ["Zn", "4i", 0.3312, 0, 0.8332], ["F", "2b", 0, 0.5, 0], ["F", "4e", 0.25, 0.25, 0], ["F", "4i", 0.1539, 0, 0.6689], ["F", "8j", 0.0914, 0.254, 0.3346]], "relaxed_in": "r²SCAN+U (U = 3 eV on Cu)", "before_relaxation": {"source": "a calculated one from the Alexandria database", "space_group": "P-3m1", "cell": {"a": 5.818, "c": 7.129}, "sites": [["K", "1a", 0, 0, 0], ["K", "2d", "1/3", "2/3", 0.3356], ["Cu", "1b", 0, 0, 0.5], ["Zn", "2d", "1/3", "2/3", 0.8328], ["F", "3e", 0.5, 0, 0], ["F", "6i", 0.1667, 0.8333, 0.666]]}}, "notes_on_the_results": {"notes": ["The crystal's relaxation began in space group P-3m1 with 15 atoms in the primitive cell, and didn't keep that symmetry.", "Through its 6 F, Cu shares corners with 6 Zn. Through its 6 F, Zn shares corners with 3 Cu and 3 Zn (Zn–F–Zn 180°). That count leaves out K.", "Occupations of the d shells' natural orbitals, out of 1 for each spin, with U = 3 eV on Cu: Cu, majority 1.00 × 3, 0.99 × 2 and minority 1.00 × 3, 0.99, 0.19.", "The electrons with a U may settle in several states, and this is the lowest that a search found in this cell. The orbitals with a U have less symmetry than the starting structure, and the atoms were free to follow."]}, "run_times": {"relaxation_and_ground_state": ["The learned potential PET-MAD, first guess at the structure, which DFT may not use (15 atoms): 9 s on 4 vCPUs (AMD EPYC).", "r²SCAN+U single point (15 atoms, 4×4×4 k-mesh, spin-polarised): 46 s on 4 vCPUs (Intel Xeon).", "r²SCAN+U search for the lowest filling of the orbitals, 3 runs (spin-polarised, light settings): from 28 s (30 atoms, 8 k-points) to 1.7 min (15 atoms, 18 k-points) on 4 vCPUs (Intel Xeon), summing to 3.0 min.", "r²SCAN+U single point, 13 runs: from 11 s (15 atoms, 48 k-points, light settings) to 37 s (15 atoms, 4×4×4 k-mesh, spin-polarised) on 4 vCPUs (Intel Xeon), summing to 5.1 min.", "r²SCAN+U single point, 6 runs (30 atoms, spin-polarised): from 8 s (24 k-points, light settings) to 30 s (96 k-points) on 16 vCPUs (Intel Xeon), summing to 98 s.", "r²SCAN+U relaxation, 4 runs (15 atoms, spin-polarised): from 15 s (48 k-points, 5 steps) to 19 s (48 k-points, 8 steps) on 16 vCPUs (Intel Xeon), summing to 68 s.", "r²SCAN+U single point with band energies, 3 runs (30 atoms, 96 k-points, spin-polarised): from 26 s (bands at 46 k-points) to 37 s (bands at 20 k-points) on 16 vCPUs, summing to 95 s.", "Together these used 1.8 vCPU-hours."]}}